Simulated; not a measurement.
{"formula": "Rb2SrPa2O7", "space_group": "I4/mmm", "property": "refractive index and optical absorption", "method": {"name": "r²SCAN with spin–orbit coupling, by independent particles, with the shift that would give HSE06's gap without the coupling, and without excitons, local fields or phonons", "program": "dft", "known_error": "In our tests it missed 15 measured gaps of compounds of Tl, Pb or Bi by 0.4 eV on average, mostly too low, and eight refractive indices were 4% too high."}, "notes": ["Each transition is smeared by 0.1 eV, which limits how well an onset is placed.", "r²SCAN misplaces the f levels of Pa, so the transitions from or to them are unreliable.", "The remaining notes are on the crystal's structure and ground state.", "Few compounds of Pa have been made, so a missing competing phase is likelier than usual.", "Where empty 5f levels set the gap, that in r²SCAN can be far narrower than a hybrid functional's, and we haven't tested it against measurement.", "With spin–orbit coupling a gap in r²SCAN is usually too narrow, so it needn't be nearer the real one than the gap without."], "values": {"refractive_index_at_long_wavelengths": 1.84, "electronic_permittivity": 3.38, "refractive_index_at_589_nm": 1.87, "refractive_index_at_589_nm_by_polarisation": {"across c": 1.85, "along c": 1.9}, "birefringence_at_long_wavelengths": 0.056, "birefringence_at_589_nm": 0.057, "abbe_number": 41, "onset_of_direct_absorption_at_1_per_μm_eV": 5.14, "onset_above_band_gap_eV": 0.47, "onset_of_direct_absorption_at_10_per_μm_eV": 5.94, "direct_absorption_at_589_nm_per_μm": 0, "efficiency_of_an_ideal_solar_cell_0.5_μm_thick_by_direct_absorption_percent": 0.0}, "structure": {"cell": {"a": 4.384, "c": 22.938}, "sites": [["Rb", "4e", 0, 0, 0.1941], ["Sr", "2a", 0, 0, 0], ["Pa", "4e", 0, 0, 0.4052], ["O", "2b", 0, 0, 0.5], ["O", "4e", 0, 0, 0.3168], ["O", "8g", 0, 0.5, 0.0813]], "relaxed_in": "r²SCAN", "starting_structure": "a calculated one from the Alexandria database"}, "ground_state": {"method": "r²SCAN", "program": "dft", "energy_above_hull_meV_per_atom": 33, "magnetic_order": "none"}, "notes_on_the_results": {"notes": ["Every transition is moved up by 1.55 eV, which without the coupling would make the least direct gap 5.15 eV, as in HSE06. The coupling narrows r²SCAN's least direct gap by 0.42 eV, to 3.18 eV, which the shift makes 4.73 eV. It narrows r²SCAN's band gap by 0.47 eV, and the same change turns the 5.13 eV in HSE06 into 4.66 eV.", "Direct absorption that is under 1 per μm, but can still matter in a thick piece, begins at the least direct gap of 4.73 eV.", "The polarisations' onsets lie close together: their spread, from where one reaches 1 per μm to where all do, is 0.03 eV.", "Up to 12 eV, the mean ε₂, smoothed by 0.1 eV, has a peak of 4.5 at 10.0 eV.", "Without the coupling, by the same functional and shift, absorption would reach 1 per μm at 5.48 eV, which is 0.35 eV above its band gap of 5.13 eV; the index at 589 nm would be 1.87; the Abbe number would be 40.5; a film's efficiency would be 0.0%."]}, "run_times": {"this_property": ["r²SCAN single point (12 atoms, 49 k-points): 12 s on 4 vCPUs (Intel Xeon).", "HSE06 single point with band energies (12 atoms, 25 k-points, bands at 6 k-points): 66 s on 16 vCPUs (Intel Xeon).", "r²SCAN+SOC single point with band energies (12 atoms, 49 k-points, with a search for the band edges over many further k-points): 11 s on 16 vCPUs (Intel Xeon).", "r²SCAN+SOC single point with independent-particle optics (12 atoms, 64 k-points, 8,000-point k-mesh for the optics, 146 empty bands): 44 min on 32 vCPUs (Intel Xeon).", "r²SCAN single point with independent-particle optics (12 atoms, 64 k-points, 8,000-point k-mesh for the optics, 121 bands): 2.4 min on 16 vCPUs (Intel Xeon).", "r²SCAN single point with independent-particle optics (12 atoms, 100 k-points, 50-point k-mesh for the optics, 121 bands, k·p interpolation between the k-points): 63 s on 4 vCPUs (Intel Xeon).", "Together these used 25 vCPU-hours."]}}